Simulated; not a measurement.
{"formula": "V2(PO4)(P2O7)", "space_group": "P-1", "property": "effective masses", "method": {"name": "r²SCAN+U without spin–orbit coupling or phonons, as the bare bands' conductivity masses, averaged over each edge's carriers at 300 K", "program": "The DFT code and BoltzTraP2 26.3.1"}, "notes": ["A carrier's mass is the harmonic mean over directions.", "The distance to the next band is the least at one k-point, among the states within 0.1 eV of the edge.", "A density-of-states mass is that of one band with both spins which would hold as many carriers.", "The moments are held in their order, which a real crystal may have lost at 300 K. Another order, even of nearly the same energy, can halve or double a heavy mass.", "Values are capped at 50 mₑ. A heavier mass is only rough, and the interpolation's noise can make it far too light.", "These masses can depend strongly on the U, and with the same U two codes differed by a quarter in one of our tests. Real carriers in such a crystal may hop as small polarons, which are left out.", "Coordinates of k are in the reciprocal axes of the conventional cell.", "The remaining notes are on the crystal's structure and ground state.", "In our tests on oxides, the gap in r²SCAN with a U missed measured ones by 0.5 eV on average, and was about as often too wide as too narrow.", "r²SCAN+U can choose the wrong magnetic order, or give one to a crystal that really has none.", "With a U, an order of the d orbitals can distort a crystal far more than it really does."], "caution": "Some of these results are doubtful; see the notes after them.", "structure": {"cell": {"a": 7.157, "b": 7.18, "c": 8.823, "alpha": 70.61, "beta": 71.27, "gamma": 71.92}, "sites": [["V", "2i", 0.1096, 0.1418, 0.036], ["V", "2i", 0.3679, 0.3871, 0.4585], ["P", "2i", 0.0401, 0.4567, 0.2532], ["P", "2i", 0.3237, 0.9503, 0.7115], ["P", "2i", 0.4578, 0.8336, 0.2093], ["O", "2i", 0.0108, 0.6415, 0.0988], ["O", "2i", 0.0519, 0.2661, 0.2058], ["O", "2i", 0.1399, 0.5172, 0.6029], ["O", "2i", 0.1471, 0.9666, 0.8713], ["O", "2i", 0.2361, 0.4542, 0.2852], ["O", "2i", 0.2555, 0.8973, 0.164], ["O", "2i", 0.2783, 0.125, 0.5677], ["O", "2i", 0.3657, 0.222, 0.9316], ["O", "2i", 0.3808, 0.7432, 0.6829], ["O", "2i", 0.4618, 0.6644, 0.3702], ["O", "2i", 0.4865, 0.0269, 0.2418]], "relaxed_in": "r²SCAN+U (U = 1 eV on V)", "starting_structure": "a calculated one from the Materials Project"}, "values": {"electron_mass_mₑ": 25, "electron_masses_by_direction_mₑ": {"at 13° from b": 15, "at 5° from a": 30, "at 3° from the normal to the ab plane": "over 50"}, "electron_density_of_states_mass_mₑ": 11, "effective_density_of_conduction_states_at_300_K_per_cm3": 8.9e+20, "conduction_bottom_at": "near k = (0.19, −0.12, 0.08)", "distance_to_the_next_conduction_band_of_its_spin_eV": 0.03, "distance_to_the_conduction_bottom_of_the_other_spin_eV": 1.01, "hole_mass_mₑ": 18, "hole_masses_by_direction_mₑ": {"at 21° from [10−1]": 11, "at 9° from the normal to the ac plane": 14, "at 8° from a": "over 50"}, "hole_density_of_states_mass_mₑ": 10, "effective_density_of_valence_states_at_300_K_per_cm3": 7.9e+20, "valence_top_at": "near k = (0.43, 0.3, 0.22)", "distance_to_the_next_valence_band_of_its_spin_eV": 0.08, "distance_to_the_valence_top_of_the_other_spin_eV": 1.82}, "ground_state": {"method": "r²SCAN+U", "program": "dft", "energy_above_hull_meV_per_atom": 8, "magnetic_order": "ferromagnetic", "kind_of_order_is_decided_in_this_method": false}, "notes_on_the_results": {"notes": ["Electrons, whose edge lies at a point near k = (0.19, −0.12, 0.08): 14.6 mₑ at 13° from b, 29.6 at 5° from a and 59 at 3° from the normal to the ab plane, with a harmonic mean of 25.2. Their density-of-states mass, that of one band with both spins which would hold as many carriers as all their valleys do, is 10.8 mₑ. At the edge's own wavevector, the next band of its spin lies 0.13 eV higher. Among the states within 0.1 eV of the edge, that vertical distance falls to about 0.03 eV. The other spin's edge lies about 1.01 eV higher.", "Holes, whose edge lies at a point near k = (0.43, 0.3, 0.22): 11.3 mₑ at 21° from [10−1], 14.5 at 9° from the normal to the ac plane and 130 at 8° from a, with a harmonic mean of 18.2. Their density-of-states mass, that of one band with both spins which would hold as many carriers as all their valleys do, is 9.97 mₑ. At the edge's own wavevector, the next band of its spin lies 0.19 eV lower. Among the states within 0.1 eV of the edge, that vertical distance falls to about 0.08 eV. The other spin's edge lies about 1.82 eV lower.", "The gap of these bands, 0.27 eV, is well under HSE06's, 1.40, but HSE06 can overstate the gaps of such compounds, so either may be the nearer.", "The real crystal may be a metal, without these band edges.", "The remaining notes are on the crystal's structure and ground state.", "The crystal's relaxation began in space group C2/c with 32 atoms in the primitive cell, and didn't keep that symmetry.", "The magnetic order is undecided, since an order that lay near or below parallel spins in rougher runs has no final run on this structure."], "on_the_method": {"known_error": "We have no test on magnets or on bands as narrow as its electrons' and holes', whose masses depend strongly on the functional and the U, and whose real carriers often hop as small polarons."}}, "run_times": {"this_property": ["r²SCAN+U single point with band energies, 5 runs (32 atoms, 288 k-points, spin-polarised): from 94 s (bands at 2 k-points) to 4.0 min (bands at 320 k-points) on 16 vCPUs (AMD EPYC), summing to 14 min.", "BoltzTraP2, band interpolation and Boltzmann transport (32 atoms, 8 bands, 353 irreducible k-points): 4 s on 4 vCPUs (Intel Xeon).", "Together these used 3.6 vCPU-hours."]}}